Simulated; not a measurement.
{"formula": "SrTeO3·H2O", "space_group": "P2_1/c", "property": "spin–orbit splittings at the band edges", "method": {"name": "r²SCAN with spin–orbit coupling", "program": "dft", "known_error": "In our tests on 11 semiconductors with no atom heavier than tellurium, r²SCAN's split-off energies were typically 5% under the measured ones (in Carrier and Wei, arXiv:cond-mat/0403409), while its gaps are usually too narrow, and its spin splittings have had only one test against measurement (Sakano et al., arXiv:1205.3005)."}, "notes": ["The bands, and so the gap, were made self-consistent with spin–orbit coupling, with no atom moved.", "The crystal has an inversion, which with time reversal keeps every level twofold, so no band's spins are split.", "The remaining notes are on the crystal's structure and ground state.", "The gap in r²SCAN+rVV10 is typically 20 to 30% too narrow, by our tests."], "structure": {"cell": {"a": 7.647, "b": 7.13, "c": 8.286, "beta": 107.27}, "sites": [["Sr", "4e", 0.1028, 0.143, 0.3361], ["H", "4e", 0.3039, 0.053, 0.709], ["H", "4e", 0.4913, 0.0817, 0.6688], ["Te", "4e", 0.2909, 0.6801, 0.5076], ["O", "4e", 0.0669, 0.6924, 0.9493], ["O", "4e", 0.2002, 0.0187, 0.8571], ["O", "4e", 0.2801, 0.5806, 0.7135], ["O", "4e", 0.357, 0.0832, 0.616]], "relaxed_in": "r²SCAN+rVV10", "starting_structure": "a calculated one from the Materials Project"}, "values": {"r²SCAN_gap_without_the_coupling_eV": 4.32, "r²SCAN_gap_with_the_coupling_eV": 4.29, "valence_top_at": "Γ", "conduction_bottom_at": "Γ", "valence_spin_splitting_meV": 0, "valence_spin_splitting_coefficient_α_eV_Å": 0, "conduction_spin_splitting_meV": 0, "conduction_spin_splitting_coefficient_α_eV_Å": 0}, "ground_state": {"method": "r²SCAN+rVV10", "program": "dft", "energy_above_hull_meV_per_atom": 0, "magnetic_order": "none"}, "notes_on_the_results": {"notes": ["Without the coupling, neither edge is a threefold level that lies clear of the other bands, so no split-off energy is given."]}, "run_times": {"this_property": ["r²SCAN single point (32 atoms, 24 k-points): 17 s on 4 vCPUs (AMD EPYC).", "r²SCAN single point (32 atoms, 90 k-points): 13 s on 16 vCPUs (AMD EPYC).", "r²SCAN single point with band energies (32 atoms, 24 k-points, bands at 73 k-points): 19 s on 16 vCPUs (AMD EPYC).", "r²SCAN single point with band energies (32 atoms, 24 k-points, bands at 5 k-points): 23 s on 4 vCPUs (AMD EPYC).", "r²SCAN+SOC single point with band energies (32 atoms, 24 k-points, with a search for the band edges over many further k-points): 31 s on 16 vCPUs (AMD EPYC).", "Together these used 19 vCPU-minutes."]}}